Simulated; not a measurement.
{"what": "The passage of one Sc atom through monolayer 1H-WS₂ with two S vacancies, one in each face and as close as they can be.", "series": ["Metals through monolayer 1H-WS₂ with two S vacancies, one in each face and as close as they can be (the metal changes)", "Sc through openings in monolayer 1H-WS₂ (the opening changes)", "Sc through sheets with two chalcogen vacancies, one in each face and as close as they can be (the sheet changes)"], "method": "Plane-wave PAW DFT in our DFT code, with a smooth cutoff about 330 eV, Gaussian smearing of 0.01 eV, a dipole correction and a search for lower electronic states at each minimum and top. Structures, and every value that names no other method, are from r²SCAN+rVV10 on Γ alone, at its own lattice constant. The values of HSE06+rVV10, rev-vdW-DF2, RPBE are single points at those structures, and not their own minima or saddles. HSE06's rVV10 has our DFT code's own fitted damping. RPBE has no dispersion. Each value under energies includes the change that r²SCAN+rVV10 gave on a Γ-centred 3×3 k-mesh. The periodic cell is neutral, with one guest, and the sheet free-standing, with no substrate, metal film or field. Energies are static, with no zero-point or thermal terms, and with collinear spin and no spin–orbit coupling.", "search": "The learned potential PET-MAD-S 1.6 proposed the structures: it dropped the atom on up to ten spots of each face (or of one, where they're alike) and put it at 16 random places in the sheet, all within 2.4 Å of the defect's middle, and relaxed 9 ways through, of which 3 had their minima relaxed in DFT. The minima and tops given here were then relaxed in r²SCAN+rVV10, with every atom free and the cell fixed, the tops by a climbing elastic band. The atom was also dropped into the widest channel in r²SCAN+rVV10 itself. The path is the lowest over all those hops, which may be joined through copies by symmetry. Hops that looked far lower than the highest weren't climbed. No path was tried on which the atom stays behind in place of one of the sheet's, so a lower route may exist.", "lab_check": "The barriers are unchecked, as we found no measured one for a metal's passage through a known opening. Against related measurements, mostly on supported sheets or bulk crystals, r²SCAN+rVV10 missed two of our marks. Taking a top under the free atom's energy plus 0.3 eV as passable, it gave 4 of 5 reported outcomes (3 of them inferred with DFT's help), but not the only one that was blocked, Au at bilayer silica. For K on graphene it gave a binding 46% (0.46 eV) stronger, and a height just over 7% lower, than those on graphite, against marks of 25% and 7%. It met our marks on 6 bond lengths in graphene's holes (1.2% off on average; 4 are EXAFS fits of N-doped carbon powders) and on adatoms' sites and magnetism (5 of 6 right, but not Co's site).", "known_errors": "The search can miss a lower path or minimum. A second one, with other random starts and twice the effort, moved 5 of 58 random cases' barriers by over 0.1 eV: one down by 0.4 eV (53%), and four up by 8 to 14%. Another learned potential led DFT to a barrier over 0.1 eV lower in 2 of 27 (by 4 to 5%), and to such a deeper minimum in 1 of 28 (by 7% of its binding). Cells about twice as large moved 10 barriers by 0.05 eV on average (1.5% of their mean, but 45% of the smallest), and their binding energies by up to 7%, though the cases that depend most on the k-mesh weren't among them. In 4 cases VASP, on the same structures, differed by up to 0.02 eV in the barrier (at most 8%) and up to 0.13 eV in the binding energy (29% of that one).", "definitions": "A minimum counts if the guest has pulled none of the sheet's atoms from its place and lies within 3.2 Å of the defect's axis, or else only where no other was found. A landing is the lowest such one that an atom dropped from that side relaxed into, which can lie within the sheet, or at which the proposed paths stopped at over 2.1 Å from the middle on that side, if the way from there has the same top. A barrier is the path's top over that landing, so it leaves out the energy to get away again afterwards. The binding energy is the free atom's and the empty sheet's, less that of the deepest minimum that counts, which needn't lie on the path. A height is over the sheet's middle plane, as that lies about the atom. The solid metal is hcp Sc.", "empty_sheet": {"cell": "W27S52", "unstrained_lattice_constant_A": 3.17, "faces_are_alike": true, "widest_straight_channel_radius_to_the_nuclei_A": 1.73, "cell_moment_muB": {"r²SCAN+rVV10": 0.0, "HSE06+rVV10": 0.0, "rev-vdW-DF2": 0.0, "RPBE": 0.0}, "highest_filled_and_lowest_empty_level_from_the_upper_vacuum_eV": {"r²SCAN+rVV10": [-5.91, -4.51], "HSE06+rVV10": [-6.18, -4.34]}, "about": "This is the lowest form that was found from starts near the plain cut. One whose atoms have hopped to other sites could be lower.", "largest_move_as_the_opening_relaxed_A": 0.19}, "free_atom_moment_muB": {"r²SCAN+rVV10": 1.0, "HSE06+rVV10": 1.0, "rev-vdW-DF2": 1.0, "RPBE": 1.0}, "energies": {"barrier_from_above_eV": {"r²SCAN+rVV10": 5.12, "HSE06+rVV10": 4.9, "rev-vdW-DF2": 5.1, "RPBE": 5.43}, "binding_energy_eV": {"r²SCAN+rVV10": 4.47, "HSE06+rVV10": 4.34, "rev-vdW-DF2": 4.28, "RPBE": 3.59}, "top_over_the_free_atom_eV": {"r²SCAN+rVV10": 0.65, "HSE06+rVV10": 0.56, "rev-vdW-DF2": 0.82, "RPBE": 1.84}, "deepest_minimum_over_the_solid_metal_eV": {"r²SCAN+rVV10": -0.27}, "top_over_the_solid_metal_eV": {"r²SCAN+rVV10": 4.84}, "deepest_minimum_over_an_adatom_on_the_perfect_sheet_eV": {"r²SCAN+rVV10": -2.6, "HSE06+rVV10": -2.91, "rev-vdW-DF2": -2.46, "RPBE": -2.41}, "top_over_an_adatom_on_the_perfect_sheet_eV": {"r²SCAN+rVV10": 2.51, "HSE06+rVV10": 1.99, "rev-vdW-DF2": 2.63, "RPBE": 3.03}}, "agreement": {"barrier_from_above": "The 4 functionals span 0.53 eV (10% of r²SCAN+rVV10's value), and agree on the sign.", "binding_energy": "The 4 functionals span 0.88 eV (20% of r²SCAN+rVV10's value), and agree on the sign.", "top_over_the_free_atom": "The 4 functionals span 1.28 eV (197% of r²SCAN+rVV10's value), and agree on the sign."}, "rates": {"about": "log₁₀ of the passages a second of an atom at the upper landing, by Arrhenius's law with an assumed, and not calculated, attempt frequency of 10¹³ per second. It leaves out getting away on the far side, and the atom's leaving by easier ways.", "at_100_C": {"r²SCAN+rVV10": -56.2, "HSE06+rVV10": -53.2, "rev-vdW-DF2": -55.9, "RPBE": -60.3, "spread_in_decades": 7.2}, "at_400_C": {"r²SCAN+rVV10": -25.3, "HSE06+rVV10": -23.7, "rev-vdW-DF2": -25.2, "RPBE": -27.7, "spread_in_decades": 4.0}}, "landing_from_above": {"height_A": 2.16, "nearest_neighbours_A": {"W": [2.72, 2.73, 2.91], "S": [2.79, 2.79]}, "guest_hirshfeld_moment_muB": 0.42, "guest_bader_charge_e": 1.41, "largest_move_of_a_sheet_atom_A": 0.14, "cell_moment_muB": {"r²SCAN+rVV10": 1.0, "HSE06+rVV10": 1.0, "rev-vdW-DF2": 1.0, "RPBE": 1.0}, "highest_filled_and_lowest_empty_level_from_the_upper_vacuum_eV": {"r²SCAN+rVV10": [-4.81, -4.09], "HSE06+rVV10": [-5.09, -3.9]}}, "top_of_the_path": {"height_A": -0.6, "nearest_neighbours_A": {"W": [2.48, 2.55, 2.84, 3.01], "S": [2.6, 2.72]}, "guest_hirshfeld_moment_muB": 0.05, "guest_bader_charge_e": 1.33, "sheet_bonds_opened": ["W–W from 2.84 to 4.87 Å", "W–W from 2.84 to 4.62 Å"], "sheet_bonds_made": ["S–W from 4.14 to 2.59 Å", "S–W from 4.14 to 2.53 Å"], "largest_move_of_a_sheet_atom_A": 1.66, "cell_moment_muB": {"r²SCAN+rVV10": 1.0, "HSE06+rVV10": 1.0, "rev-vdW-DF2": 1.0, "RPBE": 1.0}, "highest_filled_and_lowest_empty_level_from_the_upper_vacuum_eV": {"r²SCAN+rVV10": [-5.46, -4.91], "HSE06+rVV10": [-5.71, -4.72]}, "energy_of_bending_the_sheet_alone_eV": 5.98}, "path": {"about": "From above to below, in r²SCAN+rVV10, without the finer mesh. Energies count from the landing from above, and the images' include the smearing's entropy.", "steps": [{"minimum_eV": 0.0, "height_A": 2.16, "nearest_neighbours_A": {"W": [2.72, 2.73, 2.91], "S": [2.79, 2.79]}}, {"hop": "climbed", "top_eV": 5.02, "images_height_A": [2.16, 2.03, 1.72, 0.95, 0.1, -0.6, -1.57, -2.02, -2.16], "images_eV": [0.0, 0.74, 3.07, 4.63, 4.9, 5.02, 3.37, 0.8, 0.0], "images_cell_moment_muB": [1.0, 1.0, 1.0, 1.0, 1.0, 1.0, 1.0, 1.0, 1.0]}, {"minimum_eV": 0.0, "height_A": -2.16, "nearest_neighbours_A": {"W": [2.72, 2.73, 2.91], "S": [2.79, 2.79]}}], "crosses_this_far_from_the_axis_A": 1.1, "higher_paths_tops_eV": [5.78, 6.26]}, "structures": {"about": "Cartesian positions in Å, from r²SCAN+rVV10, of the guest and of 24 of the sheet's atoms about its way.", "cell": [[14.265, 8.236, 0.0], [-14.265, 8.236, 0.0], [0.0, 0.0, 17.0]], "empty": ["W 3.12 -1.80 0.00", "W 1.42 0.82 0.00", "S 3.05 0.02 1.56", "S 3.05 0.02 -1.56", "W 4.71 0.92 0.00", "W -1.42 0.82 0.00", "W -3.15 3.62 0.00", "S -1.54 2.64 1.56", "S -1.54 2.64 -1.56", "W 0.00 3.60 0.00", "S 1.54 2.64 1.56", "S 1.54 2.64 -1.56", "S 0.00 5.46 1.56", "S 0.00 5.46 -1.56", "W 3.15 3.62 0.00", "W -3.12 -1.80 0.00", "S -1.51 -2.65 1.56", "S -1.51 -2.65 -1.56", "W 0.00 -1.64 0.00", "S 1.51 -2.65 1.56", "S 1.51 -2.65 -1.56", "W -4.71 0.92 0.00", "S -3.05 0.02 1.56", "S -3.05 0.02 -1.56"], "landing_from_above": ["Sc 0.02 0.36 2.13", "W 3.15 -1.81 -0.02", "W 1.53 0.83 -0.08", "S 3.08 0.01 1.54", "S 3.16 -0.03 -1.61", "W 4.74 0.91 -0.01", "W -1.53 0.81 -0.07", "W -3.15 3.62 0.00", "S -1.53 2.62 1.56", "S -1.55 2.69 -1.59", "W 0.00 3.60 -0.02", "S 1.54 2.62 1.55", "S 1.55 2.70 -1.60", "S 0.00 5.45 1.55", "S 0.00 5.47 -1.55", "W 3.16 3.62 -0.01", "W -3.15 -1.81 -0.02", "S -1.53 -2.63 1.56", "S -1.54 -2.66 -1.56", "W -0.01 -1.62 0.00", "S 1.53 -2.62 1.56", "S 1.54 -2.66 -1.56", "W -4.74 0.91 -0.01", "S -3.08 0.00 1.54", "S -3.15 -0.03 -1.61"], "top_of_the_path": ["Sc 0.50 0.90 -0.64", "W 3.13 -1.82 -0.02", "W 2.89 1.59 -0.07", "S 3.37 -0.05 1.57", "S 3.38 -0.09 -1.67", "W 5.14 0.62 -0.01", "W -1.87 0.57 0.00", "W -3.12 3.54 -0.02", "S -1.48 2.52 1.45", "S -1.50 2.49 -1.57", "W -0.02 3.81 -0.08", "S 1.52 2.80 1.47", "S 1.62 3.00 -1.67", "S -0.01 5.54 1.57", "S -0.01 5.61 -1.63", "W 3.12 4.06 -0.01", "W -3.31 -1.92 0.02", "S -1.69 -2.73 1.61", "S -1.70 -2.74 -1.58", "W -0.29 -1.75 0.00", "S 1.44 -2.57 1.53", "S 1.42 -2.59 -1.54", "W -4.83 0.83 0.02", "S -3.31 -0.14 1.67", "S -3.35 -0.15 -1.63"]}, "run_times": ["relaxation with r²SCAN+rVV10 in our DFT code (3 atoms): 5 s on 8 vCPUs (AMD EPYC).", "starting structures, relaxed by the learned potential PET-MAD-S 1.6 (79 atoms): 45 s on 4 vCPUs (AMD EPYC).", "r²SCAN+rVV10 relaxations in our DFT code, with searches for lower electronic states, 20 runs (79 to 80 atoms): 65 to 271 s each on 16 vCPUs (AMD EPYC).", "a search for resting places and paths, by the learned potential PET-MAD-S 1.6 (80 atoms): 772 s on 8 vCPUs (Intel Xeon).", "r²SCAN+rVV10 climbing elastic band in our DFT code, with a search for lower electronic states at its top, 3 runs (80 atoms): 1,164 to 2,502 s each on 16 vCPUs (AMD EPYC).", "single points in our DFT code, with searches for lower electronic states, by r²SCAN+rVV10, rev-vdW-DF2, RPBE, 4 runs (1 to 80 atoms): 48 to 480 s each on 16 vCPUs (AMD EPYC).", "HSE06+rVV10 single point in our DFT code, started from r²SCAN+rVV10's, with searches for lower electronic states, 4 runs (1 to 80 atoms): 12 to 31 s each on one H200.", "single points in our DFT code, with searches for lower electronic states, by r²SCAN+rVV10 (79 atoms): 254 s on 16 vCPUs (AMD EPYC).", "r²SCAN+rVV10 relaxation of the solid metal in our DFT code (2 atoms): 35 s on 8 vCPUs (AMD EPYC)."]}